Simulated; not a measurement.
{"formula": "Hf3Ni4Bi2Sb2", "space_group": "I-42m", "property": "elastic stiffness", "method": {"name": "r²SCAN, from the stresses under strains of about 1% with the atoms relaxed, at 0 K", "program": "dft", "known_error": "In our tests of r²SCAN on semiconductors and insulators without moments, the bulk modulus was typically 6% from the measured one (167 crystals), and the shear modulus 4%, mostly too high (57)."}, "notes": ["The constants are the independent ones, in Voigt's notation, with x along a and y in the plane of a and b.", "The first three moduli are a polycrystal's, as Hill's means of Reuss's and Voigt's bounds, and they give the sound speeds and the Debye temperature. The hydrostatic bulk modulus is a single crystal's, in the limit of zero pressure. The minimum conductivity is Cahill's estimate of what vibrations alone would carry in the same solid fully disordered, at high temperature, and isn't the crystal's.", "An elastically stable crystal can still have unstable vibrations.", "The values leave out spin–orbit coupling."], "caution": "The crystal's structure or ground state is in some doubt; see the notes after the results.", "values": {"bulk_modulus_GPa": 115, "shear_modulus_GPa": 65.6, "young_modulus_GPa": 166, "poisson_ratio": 0.26, "elastically_stable": true, "elastic_constants_GPa": {"C11": 209, "C12": 68.6, "C13": 69.6, "C33": 205, "C44": 62.0, "C66": 66.4}, "density_g_per_cm3": 10.6, "hydrostatic_bulk_modulus_GPa": 115, "bulk_modulus_bounds_GPa": [115, 115], "shear_modulus_bounds_GPa": [65.5, 65.7], "universal_anisotropy_index": 0.01, "bulk_over_shear_modulus": 1.76, "young_moduli_along_x_y_z_GPa": [174, 174, 170], "linear_compressibilities_along_x_y_z_per_TPa": [2.87, 2.87, 2.93], "longitudinal_sound_speed_km_per_s": 4.38, "transverse_sound_speed_km_per_s": 2.49, "mean_sound_speed_km_per_s": 2.77, "debye_temperature_K": 301, "minimum_lattice_thermal_conductivity_W_per_m_K": 0.7}, "structure": {"cell": {"a": 6.129, "c": 11.95}, "sites": [["Hf", "2a", 0, 0, 0], ["Hf", "4d", 0, 0.5, 0.25], ["Ni", "8i", 0.2359, 0.2359, 0.1261], ["Bi", "4e", 0, 0, 0.2689], ["Sb", "4c", 0, 0.5, 0]], "relaxed_in": "r²SCAN", "starting_structure": "a calculated one from the Open Quantum Materials Database"}, "ground_state": {"method": "r²SCAN", "program": "dft", "energy_above_hull_meV_per_atom": 11, "magnetic_order": "none"}, "notes_on_the_results": {"notes": ["The remaining notes are on the crystal's structure and ground state.", "Without spin–orbit coupling, a narrow gap in r²SCAN of a compound of Sb, Te, Hg or Tl can be too wide as well as too narrow."]}, "run_times": {"this_property": ["r²SCAN relaxation in a fixed cell for the elastic constants, 5 runs (11 atoms, 245 k-points): from 11 s (1 step) to 63 s (4 steps) on 16 vCPUs, summing to 3.3 min."]}}